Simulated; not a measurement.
{"material": "Cmcm ZrSi₂(001) on R-3m Bi₄Se₃(0001)", "family": "joints between two conductors", "design": {"substrate": "Bi4Se3", "film": "ZrSi2", "fit": 1}, "method": "One abrupt interface between two stoichiometric slabs in vacuum, at 0 K, with the film strained to the substrate. Indices are on the axes of each space group's standard setting. Each crystal was relaxed beforehand in r²SCAN+rVV10 in VASP. The learned potential PET-MAD ranked its faces and endings, and with D3 chose the arrangement, and but for magnetic metals and some other magnets set the film's thinning and inner displacements and each slab's far face, which DFT holds as they are. r²SCAN+rVV10 in our DFT code (PAW, 480 eV, dipole correction) relaxed up to 6 Å on each side of the interface, and the same atoms of each slab alone, for up to three pairs of endings. The values are those of the pair with the highest work of separation less the cost of its two cuts, which is the potential's less what the bare slabs gain in DFT.", "check_against_measurements": {"summary": "The works were compared with published values for 30 pairs. The 6 pairs of solid elements, whose values rest on estimated surface energies, were 0.27 J/m² off (root mean square), but the 24 of a metal on a carbide, nitride or boride, mostly measured as liquid drops and then raised by 28% (the median by which the solid metals' calculated surface energies exceed their liquids' measured surface tensions), were 1.3 J/m² too high on average, and their differences hardly beat predicting none (1.15 against 1.26 J/m²). The work functions of 41 faces, nearly all of elements, were 0.31 eV off, and 0.11 eV too low on average. Works between other compounds, and the distance, are unchecked. About a fifth of the library was added after this comparison: most of its magnets, ordered alloys and semimetals, every crystal of over 24 atoms, and those with Pr, Nd or a noble gas.", "properties": {"work of separation": {"bar": "missed, with an error in a change of 1.18 J/m², against a bar of 0.45 and 1.44 for predicting no change", "least_change_taken_as_resolved": "1.45 J/m²"}, "contact potential": {"bar": "missed, with an error in a change of 0.41 eV, against a bar of 0.30 and 0.82 for predicting no change", "least_change_taken_as_resolved": "0.45 eV"}}}, "warnings": ["Nothing tests how far the two crystals would react in time, or whether this interface could be grown. Other faces, endings or oxygen contents can give very different values."], "caution": "Some of these results are doubtful; see the notes after them.", "substrate": {"formula": "Bi4Se3", "space_group": "R-3m", "lattice_lengths_A": [4.275, 4.275, 40.73], "face": "(0001)", "cells_in_the_ending": 1, "outer_planes_before_relaxing": "Bi, Bi at 1.7 Å", "on_the_relaxed_bare_face": "each element's outermost atom lies at a depth of 0.0 Å for Bi and 4.3 Å for Se", "bare_work_function_eV": 4.43}, "film": {"formula": "ZrSi2", "space_group": "Cmcm", "lattice_lengths_A": [3.682, 14.811, 3.664], "face": "(001)", "cells_in_the_ending": 1, "outer_planes_before_relaxing": "ZrSi₂, ZrSi₂ at 1.8 Å", "on_the_relaxed_bare_face": "each element's outermost atom lies at a depth of 0.0 Å for Si and 0.2 Å for Zr", "note": "The lattice lengths are the unstrained crystal's, and the bare levels the strained film's.", "bare_work_function_eV": 4.44}, "fit": "4 cells of ZrSi₂(001) on 7 of Bi₄Se₃(0001), with [100] along [10-10], in 110.8 Å² and 133 atoms; the film is strained by +1.0% and +0.5% in the plane and −0.3% along its normal", "values": {"work_of_separation_J_per_m2": 0.69, "shortest_distance_across_A": 2.82, "contact_potential_eV": 0.01}, "standard_errors": {"contact_potential_eV": 0.28, "shortest_distance_across_A": 0.24}, "definitions": {"work_of_separation_J_per_m2": "The energy to part the interface into two relaxed slabs, with the film still strained.", "shortest_distance_across_A": "The shortest distance between an atom of the substrate and one of the film.", "contact_potential_eV": "The film's work function less the substrate's, on the bare faces that join.", "standard_errors": "Rough allowances for tied endings, a field in a slab, charge in r²SCAN's bands or a semimetal's gap on the k-mesh. They aren't statistical, and leave out the method's own error."}, "search": ["the learned potential PET-MAD, with D3's dispersion, relaxed 32 placings of 2 pairs of endings, and has a work of separation of 0.83 J/m² for this one", "Bi₄Se₃ ends, before relaxing and in one cell of its face, in Bi, Bi at 1.7 Å", "ZrSi₂ ends, before relaxing and in one cell of its face, in ZrSi₂, ZrSi₂ at 1.8 Å"], "other_endings": ["in the same DFT with Bi₄Se₃ ending in Se, Bi at 1.5 Å, which ranks 0.00 J/m² behind: contact potential −0.54 eV and work of separation 0.69 J/m², with a bare work function of 4.98 eV for Bi₄Se₃ and Si–Se nearest across (its joined cell's furthest atom, of Bi, moved 2.32 Å; less sure, for a rearranged joined cell and the start of a reaction or of mixing)", "another pair of endings ties with the first, in this ranking or in the potential's alone, so its values could have come first"], "bonding": "shortest distance across 2.82 Å (Si–Bi, the film's atom first); contacts within 1.17 times their covalent radii and 0.7 Å of both atoms' shortest: Si–Bi 1.8 per nm² at 2.82–2.85 Å, Zr–Bi 3.6 per nm² at 3.07–3.53 Å", "structure": {"cell_A": [[0.0, 7.404, 0.0], [-14.962, -3.702, 0.0], [0.0, 0.0, 38.4]], "symbols": "Se Bi Se Bi Se Bi Bi Se Bi Se Bi Se Bi Bi Se Bi Se Bi Se Bi Bi Se Bi Se Bi Se Bi Bi Se Bi Se Bi Se Bi Bi Se Bi Se Bi Se Bi Bi Se Bi Se Bi Se Bi Bi Zr Si Si Zr Si Si Zr Si Si Zr Si Si Zr Si Si Zr Si Si Zr Si Si Zr Si Si Zr Si Si Zr Si Si Zr Si Si Zr Si Si Zr Si Si Zr Si Si Zr Si Si Zr Si Si Zr Si Si Zr Si Si Zr Si Si Zr Si Si Zr Si Si Zr Si Si Zr Si Si Zr Si Si Zr Si Si Zr Si Si Zr Si Si Zr Si Si", "substrate_atoms": 49, "positions_from_the_learned_potential_A": [[-14.96, -3.7, 6.81], [-12.82, 2.47, 8.27], [-10.68, 1.24, 10.17], [-10.69, 3.7, 11.99], [-12.82, 2.5, 13.49], [-10.88, 1.1, 16.07], [-0.07, 7.24, 17.61], [-10.69, 3.71, 6.81], [-8.55, 2.47, 8.27], [-6.41, 1.24, 10.17], [-6.41, 3.7, 11.99], [-8.54, 2.48, 13.53], [-6.22, 1.03, 16.09], [-10.77, 3.57, 17.89], [-12.82, 0.0, 6.81], [-10.68, -1.23, 8.27], [-8.55, 4.94, 10.17], [-8.55, -0.0, 11.99], [-10.68, -1.22, 13.51], [-8.59, 4.91, 16.25], [-12.82, -0.01, 18.22], [-6.41, 3.71, 6.81], [-4.27, 2.47, 8.27], [-2.13, 1.24, 10.17], [-2.14, 3.7, 11.99], [-4.28, 2.5, 13.5], [-2.32, 1.06, 16.03], [-6.25, 3.62, 17.65], [-8.55, 0.0, 6.81], [-6.41, -1.23, 8.27], [-4.27, 4.94, 10.17], [-4.27, -0.0, 11.99], [-6.43, -1.24, 13.51], [-4.14, 5.1, 16.12], [-8.55, 0.14, 17.79], [-2.14, 3.71, 6.81], [-14.96, -1.23, 8.27], [-12.82, -2.46, 10.17], [-12.82, -0.0, 11.99], [-0.02, 2.44, 13.51], [-12.84, -2.36, 16.23], [-2.01, 3.6, 17.59], [-4.27, 0.0, 6.81], [-2.13, 6.18, 8.27], [-14.96, 1.24, 10.17], [-0.0, 7.4, 11.99], [-2.11, 6.15, 13.5], [-14.73, 1.05, 15.95], [-4.21, -0.06, 18.23], [-8.7, -2.0, 31.34], [-14.11, -1.99, 31.59], [-10.78, 3.56, 31.27], [-13.05, 3.56, 29.68], [-7.86, 3.56, 29.59], [-10.88, -1.99, 29.64], [-8.72, -1.99, 27.77], [-13.8, -1.99, 27.79], [-10.88, 3.56, 27.75], [-13.03, 3.56, 25.96], [-7.91, 3.56, 25.96], [-10.88, -1.99, 25.96], [-8.72, -1.99, 24.16], [-13.82, -2.0, 24.13], [-10.88, 3.56, 24.15], [-13.04, 3.57, 22.24], [-7.95, 3.56, 22.34], [-10.86, -1.95, 22.27], [-8.66, -2.0, 20.51], [-14.07, -1.98, 20.38], [-10.74, 3.55, 20.69], [-1.22, -0.14, 31.34], [-6.63, -0.14, 31.59], [-3.3, 5.41, 31.27], [-5.57, 5.41, 29.68], [-0.38, 5.41, 29.59], [-3.4, -0.14, 29.64], [-1.24, -0.14, 27.77], [-6.32, -0.14, 27.79], [-3.4, 5.41, 27.75], [-5.55, 5.41, 25.96], [-0.43, 5.41, 25.96], [-3.4, -0.14, 25.96], [-1.24, -0.14, 24.17], [-6.34, -0.15, 24.13], [-3.39, 5.4, 24.16], [-5.57, 5.4, 22.26], [-0.43, 5.42, 22.33], [-3.37, -0.14, 22.28], [-1.2, -0.14, 20.53], [-6.52, -0.16, 20.38], [-3.32, 5.43, 20.62], [-8.7, 1.71, 31.34], [-14.11, 1.71, 31.59], [-10.78, -0.15, 31.27], [-13.05, -0.14, 29.68], [-7.86, -0.14, 29.59], [-10.88, 1.71, 29.64], [-8.72, 1.71, 27.77], [-13.8, 1.71, 27.79], [-10.88, -0.14, 27.75], [-13.03, -0.14, 25.96], [-7.91, -0.14, 25.96], [-10.88, 1.71, 25.96], [-8.72, 1.7, 24.15], [-13.82, 1.72, 24.13], [-10.88, -0.15, 24.17], [-13.06, -0.14, 22.29], [-7.89, -0.16, 22.31], [-10.86, 1.65, 22.28], [-8.66, 1.69, 20.57], [-14.07, 1.72, 20.39], [-10.79, -0.15, 20.59], [-1.22, 3.56, 31.34], [-6.63, 3.56, 31.59], [-3.3, 1.7, 31.27], [-5.57, 1.71, 29.68], [-0.38, 1.71, 29.59], [-3.4, 3.56, 29.64], [-1.24, 3.56, 27.77], [-6.32, 3.56, 27.79], [-3.4, 1.71, 27.75], [-5.55, 1.71, 25.96], [-0.43, 1.71, 25.96], [-3.4, 3.56, 25.96], [-1.24, 3.56, 24.16], [-6.36, 3.56, 24.12], [-3.4, 1.71, 24.16], [-5.57, 1.71, 22.26], [-0.42, 1.71, 22.33], [-3.39, 3.57, 22.3], [-1.21, 3.56, 20.55], [-6.57, 3.54, 20.41], [-3.32, 1.71, 20.63]], "relaxed_positions_A": [[-14.96, -3.7, 6.81], [-12.82, 2.47, 8.27], [-10.68, 1.24, 10.17], [-10.69, 3.7, 11.99], [-12.81, 2.49, 13.49], [-10.84, 1.17, 16.02], [-0.05, 7.3, 17.62], [-10.69, 3.71, 6.81], [-8.55, 2.47, 8.27], [-6.41, 1.24, 10.17], [-6.41, 3.7, 11.99], [-8.53, 2.48, 13.53], [-6.26, 1.13, 16.07], [-10.76, 3.6, 17.86], [-12.82, 0.0, 6.81], [-10.68, -1.23, 8.27], [-8.55, 4.94, 10.17], [-8.55, 0.0, 11.99], [-10.68, -1.22, 13.53], [-8.53, 4.93, 16.27], [-12.75, 0.02, 18.16], [-6.41, 3.71, 6.81], [-4.27, 2.47, 8.27], [-2.13, 1.24, 10.17], [-2.14, 3.7, 11.99], [-4.27, 2.49, 13.51], [-2.3, 1.11, 16.05], [-6.15, 3.69, 17.63], [-8.55, 0.0, 6.81], [-6.41, -1.23, 8.27], [-4.27, 4.94, 10.17], [-4.27, 0.0, 11.99], [-6.41, -1.24, 13.51], [-4.08, 5.15, 16.03], [-8.56, 0.16, 17.76], [-2.14, 3.71, 6.81], [-14.96, -1.23, 8.27], [-12.82, -2.46, 10.17], [-12.82, 0.0, 11.99], [-0.0, 2.43, 13.53], [-12.83, -2.34, 16.18], [-2.0, 3.67, 17.59], [-4.27, 0.0, 6.81], [-2.13, 6.18, 8.27], [-14.96, 1.24, 10.17], [0.0, 7.4, 11.99], [-2.09, 6.14, 13.5], [-14.72, 1.11, 15.95], [-4.23, -0.02, 18.16], [-8.72, -2.01, 31.36], [-14.13, -2.0, 31.62], [-10.8, 3.55, 31.3], [-13.07, 3.55, 29.71], [-7.88, 3.55, 29.62], [-10.89, -2.0, 29.66], [-8.74, -2.0, 27.79], [-13.82, -2.0, 27.82], [-10.9, 3.55, 27.77], [-13.05, 3.55, 25.99], [-7.93, 3.55, 25.99], [-10.9, -2.0, 25.99], [-8.73, -2.0, 24.16], [-13.88, -2.01, 24.14], [-10.91, 3.55, 24.14], [-13.1, 3.55, 22.26], [-7.93, 3.55, 22.35], [-10.91, -1.97, 22.28], [-8.69, -2.0, 20.54], [-14.09, -1.98, 20.39], [-10.79, 3.54, 20.71], [-1.24, -0.15, 31.36], [-6.65, -0.15, 31.62], [-3.32, 5.4, 31.3], [-5.59, 5.4, 29.71], [-0.4, 5.4, 29.62], [-3.41, -0.15, 29.66], [-1.26, -0.15, 27.79], [-6.34, -0.15, 27.82], [-3.42, 5.4, 27.77], [-5.57, 5.4, 25.99], [-0.45, 5.4, 25.99], [-3.41, -0.15, 25.99], [-1.25, -0.15, 24.17], [-6.39, -0.15, 24.14], [-3.42, 5.41, 24.15], [-5.61, 5.39, 22.27], [-0.46, 5.41, 22.34], [-3.4, -0.14, 22.28], [-1.21, -0.15, 20.54], [-6.54, -0.18, 20.4], [-3.34, 5.42, 20.63], [-8.72, 1.7, 31.36], [-14.13, 1.7, 31.62], [-10.8, -0.16, 31.3], [-13.07, -0.15, 29.71], [-7.88, -0.15, 29.62], [-10.89, 1.7, 29.66], [-8.74, 1.7, 27.79], [-13.82, 1.7, 27.82], [-10.9, -0.16, 27.77], [-13.05, -0.15, 25.99], [-7.93, -0.15, 25.99], [-10.9, 1.7, 25.99], [-8.73, 1.69, 24.16], [-13.88, 1.71, 24.14], [-10.91, -0.15, 24.16], [-13.11, -0.15, 22.31], [-7.91, -0.17, 22.33], [-10.91, 1.66, 22.29], [-8.69, 1.68, 20.58], [-14.08, 1.7, 20.4], [-10.83, -0.16, 20.61], [-1.24, 3.55, 31.36], [-6.65, 3.55, 31.62], [-3.32, 1.69, 31.3], [-5.59, 1.7, 29.71], [-0.4, 1.7, 29.62], [-3.41, 3.55, 29.66], [-1.26, 3.55, 27.79], [-6.34, 3.55, 27.82], [-3.42, 1.7, 27.77], [-5.57, 1.7, 25.99], [-0.45, 1.7, 25.99], [-3.41, 3.55, 25.99], [-1.25, 3.55, 24.17], [-6.39, 3.55, 24.14], [-3.42, 1.71, 24.15], [-5.61, 1.7, 22.27], [-0.45, 1.7, 22.34], [-3.41, 3.56, 22.29], [-1.22, 3.55, 20.56], [-6.59, 3.53, 20.4], [-3.33, 1.72, 20.63]], "largest_force_eV_per_A": 0.03}, "notes_on_the_results": {"warnings": ["Bi₄Se₃ has few states at its Fermi level, which its faces, strain or doping can therefore move, and it's calculated without spin–orbit coupling. On this k-mesh its slab shows a gap of 0.11 eV, within which that level is unsure, and the standard errors allow half of it."]}, "run_times": ["structure search with the learned potential PET-MAD and D3 (133 atoms): 149 s on 16 vCPUs (AMD EPYC).", "r²SCAN+rVV10 relaxation of a slab in our DFT code, 5 runs (49 to 133 atoms): 28 to 323 s each on 16 vCPUs (AMD EPYC, Intel Xeon).", "r²SCAN+rVV10 single point of a slab in our DFT code, 2 runs (133 atoms): 280 to 335 s each on 60 vCPUs (Intel Xeon).", "r²SCAN+rVV10 single point of a slab in our DFT code, 3 runs (49 to 84 atoms): 47 to 118 s each on 16 vCPUs (AMD EPYC, Intel Xeon)."]}